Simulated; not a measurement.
{"formula": "Nb14SnSb", "space_group": "Cmmm", "property": "Bader charges", "method": {"name": "r²SCAN, with Bader's analysis of the density", "program": "our DFT code", "known_error": "In our tests on over 100 crystals, our DFT code's and VASP's mean charges of an element differed by 0.01 e in the median, and by about 0.3 e at most, in perchlorates, where our DFT code's match a calculation with all the electrons."}, "notes": ["Sites are numbered by element in the order of the structure's list, and are given only where an element's atoms differ by 0.05 e or more.", "A Bader charge is not an oxidation state: in a salt it's usually smaller, and in an alloy it also counts how the atoms share the space.", "Our own script averages the atoms' charges, and gives any maximum of the density on a bond between two like atoms of a non-metal or metalloid to those atoms.", "Electrons between the atoms, as in an electride, count as an atom's unless the density has a maximum there.", "The values leave out spin–orbit coupling."], "structure": {"cell": {"a": 6.919, "b": 9.181, "c": 9.258}, "sites": [["Nb", "2a", 0, 0, 0], ["Nb", "2b", 0.5, 0, 0], ["Nb", "4e", 0.25, 0.25, 0], ["Nb", "4f", 0.25, 0.25, 0.5], ["Nb", "8n", 0, 0.2503, 0.2567], ["Nb", "8o", 0.249, 0, 0.2416], ["Sn", "2c", 0.5, 0, 0.5], ["Sb", "2d", 0, 0, 0.5]], "relaxed_in": "r²SCAN", "starting_structure": "a calculated one from the Alexandria database"}, "values": {"mean_charges_e": {"Nb": 0.13, "Sn": -0.83, "Sb": -1.03}, "charges_of_unlike_sites_e": {"Nb1": -0.02, "Nb2": -0.01, "Nb3": 0.12, "Nb4": 0.3, "Nb5": 0.13, "Nb6": 0.13}, "mean_basin_volumes_Å3": {"Nb": 17.8, "Sn": 21.9, "Sb": 23.3}}, "ground_state": {"method": "r²SCAN", "program": "our DFT code", "energy_above_hull_meV_per_atom": 58, "magnetic_order": "none"}, "run_times": {"this_property": ["Our DFT code, r²SCAN single point with Bader charges (16 atoms, 768 k-points): 39 s on 16 vCPUs (Intel Xeon)."]}}